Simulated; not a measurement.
{"formula": "Ca3Rh8B6", "space_group": "Fmmm", "property": "dilute substitutional solute", "of": {"solute": "Si"}, "method": {"name": "r²SCAN supercell, relaxed in a fixed cell and corrected for its strain", "program": "dft", "known_error": "In pure non-magnetic metals, plain r²SCAN missed 22 measured heats of solution by 0.13 eV on average and up to 0.5, 32 changes of volume by 0.6 Å³ and up to 3.8, with transition metals' the worst, and 18 bindings with a vacancy by 0.07 eV and up to 0.2, and all three heats at saturation were 0.3 to 0.7 eV too high; no compound was checked."}, "notes": ["One atom of Si took the place of one of B or Ca or Rh in a supercell of 51 atoms that repeats every 9.6 Å, and the atoms were relaxed in the fixed cell. Each of seven unlike sites was calculated.", "An element's sites are numbered in the order in which the structure lists them."], "values": {"replaces": "B", "site": ["B", "16m", 0, 0.16, 0.3288], "heat_of_solution_from_its_element_eV": -1.3, "chemical_potential_of_the_replaced_atom_for_that_heat_from_its_element_eV": -1.11, "heat_of_solution_at_saturation_eV": 0.69, "change_of_volume_Å3_per_solute_atom": 8.3}, "structure": {"cell": {"a": 5.499, "b": 9.725, "c": 17.01}, "sites": [["Ca", "4a", 0, 0, 0], ["Ca", "8i", 0, 0, 0.1821], ["Rh", "8f", 0.25, 0.25, 0.25], ["Rh", "8i", 0, 0, 0.4136], ["Rh", "16j", 0.25, 0.25, 0.0848], ["B", "8h", 0, 0.3335, 0], ["B", "16m", 0, 0.16, 0.3288]], "relaxed_in": "r²SCAN", "starting_structure": "a measured one from the Crystallography Open Database"}, "ground_state": {"method": "r²SCAN", "program": "dft", "energy_above_hull_meV_per_atom": 0, "magnetic_order": "none"}, "notes_on_the_results": {"notes": ["Its heat of solution on B2 is −1.30 eV, counted from Si (space group Fd-3m), so dissolving it gives off heat. That is for the growth of the host that favours the solute most, with a chemical potential, counted from the element at 0 K, of −1.11 eV for B, in equilibrium with solid Ca₇Rh₂₀B₁₄ from the Materials Project and solid Ca₅Rh₂ from Alexandria. The heat would be −1.13 eV on B1, 0.64 eV on Ca1, 1.08 eV on Ca2, 1.40 eV on Rh3, 1.48 eV on Rh2 and 1.96 eV on Rh1, in the growth that favours each. So those differences needn't be site preferences. The Si prefers the site of B2 to that of Rh3 by 2.85 eV where the host is grown poorest in B, the site of B2 to that of Ca1 by 1.14 eV where it is poorest in Ca, and the site of B2 to that of Ca1 by 1.57 eV where it is poorest in Rh. At saturation the heat on B2 is 0.69 eV, with chemical potentials, counted from the elements at 0 K, of −1.29 eV for Si and −0.40 eV for B, in equilibrium with solid CaRh₂B₂ from the Materials Project and solid CaRh₃Si₂ from our own calculations. That heat depends on how stable solid CaRh₃Si₂ really is, for which only a predicted structure was used. The higher the heat at saturation, the less dissolves.", "With the Si on B2, relaxing moves the nearest atoms: 5 Rh by 0.04 to 0.23 Å outwards. The Si ends 0.25 Å off the site, and as nearest neighbours has 5 Rh at 2.22 to 2.37 Å. By the cell's stress and the host's bulk modulus, each atom of Si would swell the crystal by 8.3 Å³, or 62% of a mean atom's volume. For the fixed cell's strain, 0.04 eV has been taken off its energy there. For a large misfit, larger cells changed the heats by up to 0.2 eV in our three tests, and may change them by more. This state has no moments, and no run started with one on the solute.", "On B1 the Si would change the volume by +10.7 Å³, and has 6 Rh at 2.28 Å. On Ca1 it would change the volume by −1.1 Å³, ends 1.07 Å off the site, and has 6 Rh at 2.35 to 2.69 Å and 2 B at 2.45 Å. On Ca2 it would change the volume by −1.2 Å³, ends 1.22 Å off the site, and has 2 B at 2.24 Å and 3 Rh at 2.32 to 2.55 Å. On Rh3 it would change the volume by −1.5 Å³, and has 4 B at 2.23 Å and 5 Rh at 2.59 to 2.67 Å.", "No site between the atoms was calculated. Each cell was relaxed again after the Si had been pushed 0.3 Å off its place, so that no symmetry could hold it. That lowered the cell's energy by 1.10 eV for the lone Si on Ca1 and 1.07 eV for the lone Si on Ca2, and the results above are for those forms. A lower form may still have been missed. Zero-point motion and the entropy of vibrations are left out."]}, "run_times": {"this_property": ["Choice of a supercell: 2 s on 16 vCPUs (Intel Xeon).", "r²SCAN single point, 21 runs: from 12 s (17 atoms, 648 k-points) to 4.9 min (51 atoms, 6×6×6 k-mesh) on 16 vCPUs, summing to 23 min.", "r²SCAN relaxation in a fixed cell, 23 runs (51 atoms, 3×3×3 k-mesh): from 16 s (5 steps) to 1.7 min (6 steps) on 16 vCPUs, summing to 15 min.", "Together these used 10 vCPU-hours.", "Its runs, timed or not, include those on the perfect crystal, but not any shared ones behind its elements' energies and its competing phases."]}}